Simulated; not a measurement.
{"formula": "Cd2SnGeAs4", "space_group": "I-4", "property": "surface energy and work function", "of": {"face": "(1 0 1)", "terminations": ["half a plane of As, with Cd at 0.77 Å, As at 1.56 Å and Sn at 2.11 Å beneath it as cut", "half a plane of As, with Cd at 0.57 Å beneath it as cut"]}, "method": {"name": "r²SCAN+rVV10 on a slab", "program": "dft", "known_error": "In our r²SCAN tests, work functions were 0.2 eV too low on average and up to 0.7 (37 faces of 16 crystals), and five elements' mean surface energies within 21% of measurement; compounds' are untested."}, "notes": ["The surface stress is rough: in our test on one face of a metal, it went from 0.8 to 1.9 N/m with the mesh and the thickness.", "The cut leaves half of one plane on each side, and a face that ends in a whole plane can have very different values.", "The cut breaks 7.6 Cd–As (2.63 to 2.65 Å), 1.3 Ge–As (2.44 Å) and 1.3 Sn–As (2.61 Å) bonds per nm², for the two new faces together.", "The slab's two sides differ, so its energy and stress are their means, and any pair of numbers is in the order of the terminations.", "The slab is bare and stoichiometric. A learned potential (PET-OMat) chose its cut and starting positions, from which r²SCAN+rVV10 relaxed it, with its middle held. A reconstruction may have been missed, and no other thickness was tried.", "The values leave out spin–orbit coupling."], "caution": "Some of these results are doubtful; see the notes after them.", "structure": {"cell": {"a": 6.034, "c": 11.614}, "sites": [["Cd", "2a", 0, 0, 0], ["Cd", "2c", 0, 0.5, 0.25], ["Sn", "2b", 0, 0, 0.5], ["Ge", "2d", 0, 0.5, 0.75], ["As", "8g", 0.2337, 0.264, 0.6306]], "relaxed_in": "r²SCAN+rVV10", "starting_structure": "a calculated one from the Materials Project", "slab": {"atoms": 48, "thickness_A": 16.1, "surface_cell": {"a": 7.21, "b": 11.17, "gamma": 101.1}}}, "values": {"mean_surface_energy_J_per_m2": 0.78, "work_function_eV": null, "mean_tensile_surface_stress_averaged_over_directions_N_per_m": 1.7, "outer_atoms_move_out_from_slab_middle_A": [{"As": -0.34}, {"As": -0.12}]}, "ground_state": {"method": "r²SCAN+rVV10", "program": "dft", "energy_above_hull_meV_per_atom": 3, "magnetic_order": "none"}, "notes_on_the_results": {"notes": ["The crystal has next to no gap, but the slab has one of 0.36 eV, and its Fermi level is taken at the middle of that. So its levels are unreliable, and aren't given as values.", "Relaxing forms new As–As bonds of 2.53 Å.", "It moves As atoms by up to 1.3 Å, so the values are of a face that has rearranged, and may no longer end as it was cut.", "Another cut of this face gives 0.86 J/m², as the mean of its two sides.", "Another cut of this face gives 0.82 J/m², as the mean of its two sides.", "The remaining notes are on the crystal's structure and ground state.", "In r²SCAN+rVV10, a gap as narrow as this crystal's is often half the real one, or less."]}, "run_times": {"this_property": ["The learned potential PET-OMat, first guess at the structure, which DFT may not use (8 atoms): 7 s on 4 vCPUs (AMD EPYC).", "The learned potential PET-OMat, screening and relaxations of candidate slabs, 3 runs (at most 112 atoms): from 49 s (1 face) to 7.2 min (14 faces) on 16 vCPUs (AMD EPYC), summing to 9.0 min.", "r²SCAN+rVV10 relaxation in a fixed cell, 7 runs (cell with vacuum): from 92 s (24 atoms, 25 k-points, 6 steps) to 5.5 min (48 atoms, 25 k-points, 10 steps) on 16 vCPUs (AMD EPYC), summing to 25 min.", "r²SCAN+rVV10 single point, 12 runs: from 29 s (8 atoms, 1,024 k-points) to 4.6 min (48 atoms, 49 k-points, cell with vacuum) on 16 vCPUs (AMD EPYC), summing to 27 min.", "r²SCAN+rVV10 single point with band energies, 5 runs (cell with vacuum): from 77 s (24 atoms, 64 k-points, bands at 20 k-points) to 8.0 min (48 atoms, 49 k-points, bands at 20 k-points) on 16 vCPUs (AMD EPYC), summing to 21 min.", "Together these used 22 vCPU-hours.", "These runs were for 7 cuts of its faces together."]}}